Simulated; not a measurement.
{"formula": "Rb4PuO5", "space_group": "I4", "property": "Bader charges", "method": {"name": "r²SCAN+U (U = 1 eV on Pu), with Bader's analysis of the density", "program": "our DFT code", "known_error": "In our tests on over 100 crystals, our DFT code's and VASP's mean charges of an element differed by 0.01 e in the median, and by about 0.3 e at most, in perchlorates, where our DFT code's match a calculation with all the electrons."}, "notes": ["Sites are numbered by element in the order of the structure's list, and are given only where an element's atoms differ by 0.05 e or more.", "A Bader charge is not an oxidation state: in a salt it's usually smaller, and in an alloy it also counts how the atoms share the space.", "Our own script averages the atoms' charges, and gives any maximum of the density on a bond between two like atoms of a non-metal or metalloid to those atoms.", "The values leave out spin–orbit coupling.", "The remaining notes are on the crystal's structure and ground state.", "r²SCAN+U can choose the wrong magnetic order, or give one to a crystal that really has none."], "caution": "The crystal's structure or ground state is in some doubt; see the notes after the results.", "structure": {"cell": {"a": 8.508, "c": 5.771}, "sites": [["Rb", "8c", 0.0906, 0.2983, 0], ["Pu", "2a", 0, 0, 0.4772], ["O", "2a", 0, 0, 0.1182], ["O", "8c", 0.075, 0.2223, 0.5037]], "relaxed_in": "r²SCAN+U (U = 1 eV on Pu)", "starting_structure": "a calculated one from the Alexandria database"}, "values": {"mean_charges_e": {"Rb": 0.84, "Pu": 2.53, "O": -1.17}, "charges_of_unlike_sites_e": {"O1": -1.27, "O2": -1.15}, "mean_basin_volumes_Å3": {"Rb": 26.2, "Pu": 16.7, "O": 17.4}}, "ground_state": {"method": "r²SCAN+U", "program": "our DFT code", "energy_above_hull_meV_per_atom": 23, "magnetic_order": "antiferromagnetic"}, "notes_on_the_results": {"notes": ["The remaining notes are on the crystal's structure and ground state.", "Another structure of this formula, one built by analogy with a form of Tl₄PuO₅, in space group I4/m, lies 16 meV per atom below the crystal.", "The ground state's moments on plutonium are the spins alone, without the orbital moments that spin–orbit coupling brings. The real moments on plutonium, and their order, may be quite different, or they may vanish."]}, "run_times": {"this_property": ["Our DFT code, r²SCAN+U single point with Bader charges (20 atoms, 128 k-points, spin-polarised): 1.9 min on 16 vCPUs (AMD EPYC)."]}}